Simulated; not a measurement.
{"formula": "Y6PtCu2", "space_group": "Immm", "property": "plasma frequency and Fermi velocity", "method": {"name": "r²SCAN", "program": "The DFT code and BoltzTraP2 26.3.1", "known_error": "In our tests on 28 metals, its plasma frequencies missed the measured ones by 13% in the median and were mostly too high, most of all in the magnets Fe and FeSn, at 1.7 and 2.6 times the measured."}, "notes": ["BoltzTraP2 interpolated the bands from 1530 irreducible k-points. The sums over the Fermi surface are at 300 K, without spin–orbit coupling. The plasma frequency is Drude's, unscreened. All electrons are taken to have one mean free path λ, which isn't calculated. Correlations that make electrons heavier are left out."], "values": {"plasma_frequency_eV": 1.79, "rms_fermi_velocity_1e5_m_per_s": 1.83, "resistivity_times_mean_free_path_1e-16_ohm_m2": 30.7, "lowest_plasma_frequency_eV": 1.56, "highest_plasma_frequency_eV": 2.07, "resistivity_times_mean_free_path_along_best_axis_1e-16_ohm_m2": 23.0, "resistivity_times_mean_free_path_along_worst_axis_1e-16_ohm_m2": 38.7}, "structure": {"cell": {"a": 9.656, "b": 9.616, "c": 9.615}, "sites": [["Y", "8l", 0, 0.3004, 0.3285], ["Y", "8m", 0.1836, 0, 0.255], ["Y", "8n", 0.1756, 0.2627, 0], ["Pt", "2a", 0, 0, 0], ["Pt", "2c", 0.5, 0.5, 0], ["Cu", "4e", 0.3539, 0, 0], ["Cu", "4j", 0.5, 0, 0.3809]], "relaxed_in": "r²SCAN", "starting_structure": "a calculated one from the Alexandria database"}, "ground_state": {"method": "r²SCAN", "program": "dft", "energy_above_hull_meV_per_atom": 55, "magnetic_order": "none"}, "notes_on_the_results": {"notes": ["The plasma frequency is 2.07 eV along c, 1.69 along b and 1.56 along a, with a root mean square of 1.79. On their own k-mesh, these sums have 0.91 states per eV and atom at the Fermi level.", "The resistivity times λ is 23.0 × 10⁻¹⁶ Ω m² along c, 35.1 along b and 38.7 along a, with a harmonic mean of 30.7."]}, "run_times": {"this_property": ["r²SCAN single point with band energies, 10 runs (18 atoms, 96 k-points): from 14 s (bands at 89 k-points) to 3.2 min (bands at 765 k-points) on 16 vCPUs, summing to 9.1 min.", "BoltzTraP2, band interpolation and Boltzmann transport, 5 runs (18 atoms): from 3 s (10 bands, 38 irreducible k-points) to 12 s (11 bands, 1,530 irreducible k-points) on 4 vCPUs (AMD EPYC), summing to 25 s.", "Together these used 2.4 vCPU-hours."]}}